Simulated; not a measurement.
{"formula": "Sr3MgGa3", "space_group": "Cmcm", "property": "plasma frequency and Fermi velocity", "method": {"name": "r²SCAN", "program": "The DFT code and BoltzTraP2 26.3.1", "known_error": "In our tests on 28 metals, its plasma frequencies missed the measured ones by 13% in the median and were mostly too high, most of all in the magnets Fe and FeSn, at 1.7 and 2.6 times the measured."}, "notes": ["BoltzTraP2 interpolated the bands from 1668 irreducible k-points. The sums over the Fermi surface are at 300 K, without spin–orbit coupling. The plasma frequency is Drude's, unscreened. All electrons are taken to have one mean free path λ, which isn't calculated. Correlations that make electrons heavier are left out.", "These are the figures of the magnetic order that is given, and can change much with that order."], "caution": "The crystal's structure or ground state is in some doubt; see the notes after the results.", "values": {"plasma_frequency_eV": 2.7, "rms_fermi_velocity_1e5_m_per_s": 3.62, "resistivity_times_mean_free_path_1e-16_ohm_m2": 26.5, "lowest_plasma_frequency_eV": 1.66, "highest_plasma_frequency_eV": 3.18, "resistivity_times_mean_free_path_along_best_axis_1e-16_ohm_m2": 20.3, "resistivity_times_mean_free_path_along_worst_axis_1e-16_ohm_m2": 57.5, "spin_polarisation_of_current_percent": -25}, "structure": {"cell": {"a": 4.72, "b": 11.716, "c": 14.991}, "sites": [["Sr", "4c", 0, 0.0038, 0.25], ["Sr", "8f", 0, 0.2816, 0.6057], ["Mg", "4a", 0, 0, 0], ["Ga", "4c", 0, 0.3048, 0.25], ["Ga", "8f", 0, 0.4235, 0.0954]], "relaxed_in": "r²SCAN", "starting_structure": "a calculated one from the Alexandria database"}, "ground_state": {"method": "r²SCAN", "program": "dft", "energy_above_hull_meV_per_atom": 73, "magnetic_order": "ferrimagnetic", "kind_of_order_is_decided_in_this_method": false}, "notes_on_the_results": {"notes": ["The plasma frequency is 3.18 eV along a, 3.01 along c and 1.66 along b, with a root mean square of 2.70.", "The resistivity times λ is 20.3 × 10⁻¹⁶ Ω m² along a, 21.4 along c and 57.5 along b, with a harmonic mean of 26.5.", "The mean plasma frequency is 1.66 eV for the majority spin and 2.14 eV for the minority spin, which add in squares. In these sums the two spins have 0.23 and 0.40 states per eV and atom, with root-mean-square velocities of 3.65 and 3.60 × 10⁵ m/s. With one relaxation time, the current's spin polarisation is 25%, in favour of the minority spin.", "The remaining notes are on the crystal's structure and ground state.", "DFT often gives a metal weak moments that the real one lacks, so this one's may not be real."]}, "run_times": {"this_property": ["r²SCAN single point with band energies, 10 runs (14 atoms, 288 k-points, spin-polarised): from 39 s (bands at 50 k-points) to 2.3 min (bands at 834 k-points) on 16 vCPUs (AMD EPYC), summing to 16 min.", "BoltzTraP2, band interpolation and Boltzmann transport, 5 runs (14 atoms, 21 bands): from 3 s (50 irreducible k-points) to 19 s (1,668 irreducible k-points) on 4 vCPUs (Intel Xeon), summing to 36 s.", "Together these used 4.2 vCPU-hours."]}}